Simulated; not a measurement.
{"formula": "Zr2Cr4Zn3C3", "space_group": "C2/c", "property": "electric field gradients and quadrupole couplings", "method": {"name": "r²SCAN", "program": "dft", "known_error": "In our tests on 74 crystals, none a known magnet or with a U, 83 quadrupole couplings lay typically 10% from the measured ones, but small ones can be far off, and in four salts with nearly degenerate d orbitals Fe's Mössbauer splittings were mostly 1.6 to 3 times too large."}, "notes": ["The gradients are for atoms at rest. Vzz is the tensor's principal value of largest size. A coupling is the size of eQVzz/h, for the isotope's tabulated quadrupole moment Q (Stone, IAEA, INDC(NDS)-0833, 2021). A site's number counts its element's sites in the structure's order.", "The gradients are those of the magnetic state, whose order, uneven filling of the orbitals or slight distortion can give a site a gradient or an asymmetry that the structure's symmetry forbids. Where it makes a site's atoms differ, the largest is given. An NQR line leaves out the hyperfine field of that order, which would split it.", "The remaining notes are on the crystal's structure and ground state.", "r²SCAN puts the magnetic metals Cr, Fe and Co too low in energy beside many of their compounds, so one that has been made can seem unstable, most of all where that element is among its competing phases.", "r²SCAN can give a metal moments that are too large, or that the real one lacks, and can choose the wrong order."], "caution": "Some of these results are doubtful; see the notes after them.", "values": {"sites": {"Zr": {"Vzz_1e21_V_per_m2": 2.16, "asymmetry": 0.87, "isotope": "91Zr", "quadrupole_coupling_size_MHz": 9.19, "highest_NQR_line_MHz": 2.48}, "Cr1": {"Vzz_1e21_V_per_m2": -1.49, "asymmetry": 0.4, "isotope": "53Cr", "quadrupole_coupling_size_MHz": 5.42, "highest_NQR_line_MHz": 2.78}, "Cr2": {"Vzz_1e21_V_per_m2": -1.34, "asymmetry": 0.17, "isotope": "53Cr", "quadrupole_coupling_size_MHz": 4.87, "highest_NQR_line_MHz": 2.45}, "Zn1": {"Vzz_1e21_V_per_m2": -4.67, "asymmetry": 0.23, "Vzz_axis": "at 89° to its shortest bond (to Zn)", "isotope": "67Zn", "quadrupole_coupling_size_MHz": 13.8, "highest_NQR_line_MHz": 4.09}, "Zn2": {"Vzz_1e21_V_per_m2": -5.05, "asymmetry": 0.26, "Vzz_axis": "at 89° to its shortest bond (to Zn)", "isotope": "67Zn", "quadrupole_coupling_size_MHz": 14.9, "highest_NQR_line_MHz": 4.41}, "C1": {"Vzz_1e21_V_per_m2": 0.55, "asymmetry": 0.04}, "C2": {"Vzz_1e21_V_per_m2": 0.45, "asymmetry": 0.71}}}, "structure": {"cell": {"a": 9.014, "b": 5.197, "c": 13.285, "beta": 103.27}, "sites": [["Zr", "8f", 0.0421, 0.08, 0.8878], ["Cr", "8f", 0.1089, 0.4082, 0.0754], ["Cr", "8f", 0.2287, 0.4206, 0.4245], ["Zn", "4e", 0, 0.4308, 0.25], ["Zn", "8f", 0.2439, 0.1591, 0.2516], ["C", "4c", 0.25, 0.25, 0], ["C", "8f", 0.0856, 0.2575, 0.5001]], "relaxed_in": "r²SCAN", "starting_structure": "a calculated one from the Open Quantum Materials Database"}, "ground_state": {"method": "r²SCAN", "program": "dft", "energy_above_hull_meV_per_atom": 34, "magnetic_order": "antiferromagnetic"}, "notes_on_the_results": {"notes": ["At Zr, Cr1, Cr2, C1 and C2, a coarser mesh of k-points may change the gradient by up to a quarter, or by 0.04 × 10²¹ V/m² where it is small.", "Where the asymmetry is near 1, Vzz's sign and axis say little."]}, "run_times": {"this_property": ["r²SCAN single point with electric field gradients, 2 runs (24 atoms, spin-polarised): 3.7 min (300 k-points) and 6.0 min (676 k-points) on 16 vCPUs (AMD EPYC)."]}}